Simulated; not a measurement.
{"formula": "ScFeRh4Ga2", "space_group": "P4/mmm", "property": "magnetocrystalline anisotropy and orbital moments", "method": {"name": "r²SCAN with spin–orbit coupling, in the projected form, by second variation, summed by tetrahedra", "program": "dft", "known_error": "On 20 ferromagnetic metals in our tests, given their measured structures and orders, it had the measured easy direction for 16 and the anisotropy constant within a factor of two for 10, but another order can reverse its sign. r²SCAN has no unique form for spins that can tilt. On 60 random magnets with small cells, in the DFT code but with smearing, older PAW data and coarser k-meshes, the spin–orbit part in its multicollinear form, which we trust less, differed from the projected form's by a median of 21%, and had the other sign for 6. In the projected form, second variation came within 10% of self-consistent runs for 56 of the 58 of those that had both."}, "notes": ["The anisotropy is for 0 K, and includes the dipolar energy. We haven't tested the orbital moments against measurements.", "The remaining notes are on the crystal's structure and ground state.", "r²SCAN can give a metal moments that are too large, or that the real one lacks, and can choose the wrong order."], "values": {"anisotropy_constant_MJ_per_m3": 0.22, "anisotropy_energy_meV_per_magnetic_atom": 0.16, "easy_axis": "c", "direction_is_clear_of_the_k_point_error": true, "orbital_moments_μB": {"spins along c": {"Fe": 0.067, "Rh": 0.015}, "spins along a": {"Fe": 0.053, "Rh": 0.013}}}, "structure": {"cell": {"a": 4.291, "c": 6.113}, "sites": [["Sc", "1a", 0, 0, 0], ["Fe", "1d", 0.5, 0.5, 0.5], ["Rh", "4i", 0, 0.5, 0.2614], ["Ga", "1b", 0, 0, 0.5], ["Ga", "1c", 0.5, 0.5, 0]], "relaxed_in": "r²SCAN", "starting_structure": "a calculated one from the Open Quantum Materials Database"}, "ground_state": {"method": "r²SCAN", "program": "dft", "energy_above_hull_meV_per_atom": 0, "magnetic_order": "antiferromagnetic"}, "notes_on_the_results": {"notes": ["In the calculated order, spins are parallel out to 6.07 Å, and opposed in all of the Fe–Fe pairs at 6.11 Å and in all at 7.47 Å. The real crystal's pattern can be another.", "Spin–orbit coupling is added to the collinear state by second variation. In r²SCAN the spin moments within atomic spheres are Fe ±3.39, Rh ±0.29 μB.", "The easy axis is c. Spins at right angles to it, along a, cost 0.157 meV per magnetic atom more, so K = 0.223 MJ/m³, to within about 0.037 from the k-points and how they are summed.", "In meV per magnetic atom, the energy along a less that along c is made of +0.195 from spin–orbit coupling in second variation with smearing, +0.036 from removing the smearing and −0.074 from the dipolar fields between the atoms (without a sample's shape). Half the change in each element's spin–orbit energy is Sc +0.005, Fe +0.229, Rh −0.086, Ga +0.046. That splits what two elements cause together equally between them, and would add up to the first part if second order were exact.", "Orbital moments are means over a site's atoms, projected on orthogonalised (Löwdin) atomic orbitals, in second variation, and positive where parallel to the atom's spin.", "The dipolar part is summed over the spin density of the run without spin–orbit coupling. It leaves out each atom's field on itself, taking an atom to be all the points that lie nearest to it.", "In its projected form, r²SCAN sees the spin density only along the direction that is being tested, so a tilt of the spins away from that direction has no exchange field.", "The finest k-mesh has 1,944 points. The directions' energies are summed on it by tetrahedra, which have no smearing but converge more slowly with the k-mesh. The density, the spin and orbital moments and the elements' shares have a Gaussian smearing of 0.1 eV. The PAW data and the cutoff, of 561 eV, are the defaults of the DFT code."]}, "run_times": {"this_property": ["r²SCAN single point (16 atoms, 243 k-points, spin-polarised): 29 s on 8 vCPUs (Intel Xeon).", "NumPy and SciPy, dipolar sum over the spin density: 7 s on 8 vCPUs (Intel Xeon).", "r²SCAN single point with force-theorem magnetic anisotropy, continued from the converged state (16 atoms, 243 k-points, 1,944-point k-mesh for the non-self-consistent bands, spin-polarised): 5.3 min on 8 vCPUs (Intel Xeon).", "Together these used 47 vCPU-minutes."]}}